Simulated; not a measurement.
{"formula": "ZrTi3", "space_group": "Pmm2", "property": "plasma frequency and Fermi velocity", "method": {"name": "r²SCAN", "program": "The DFT code and BoltzTraP2 26.3.1", "known_error": "In our tests on 28 metals, its plasma frequencies missed the measured ones by 13% in the median and were mostly too high, most of all in the magnets Fe and FeSn, at 1.7 and 2.6 times the measured."}, "notes": ["BoltzTraP2 interpolated the bands from 440 irreducible k-points. The sums over the Fermi surface are at 300 K, without spin–orbit coupling. The plasma frequency is Drude's, unscreened. All electrons are taken to have one mean free path λ, which isn't calculated. Correlations that make electrons heavier are left out."], "caution": "The crystal's structure or ground state is in some doubt; see the notes after the results.", "values": {"plasma_frequency_eV": 3.62, "rms_fermi_velocity_1e5_m_per_s": 3.34, "resistivity_times_mean_free_path_1e-16_ohm_m2": 13.3, "lowest_plasma_frequency_eV": 3.59, "highest_plasma_frequency_eV": 3.66, "resistivity_times_mean_free_path_along_best_axis_1e-16_ohm_m2": 12.1, "resistivity_times_mean_free_path_along_worst_axis_1e-16_ohm_m2": 14.1}, "structure": {"cell": {"a": 3.035, "b": 4.765, "c": 5.225}, "sites": [["Zr", "1a", 0, 0, 0], ["Ti", "1b", 0, 0.5, 0.3484], ["Ti", "1c", 0.5, 0, 0.5038], ["Ti", "1d", 0.5, 0.5, 0.8282]], "relaxed_in": "r²SCAN", "starting_structure": "a calculated one from the Alexandria database"}, "ground_state": {"method": "r²SCAN", "program": "dft", "energy_above_hull_meV_per_atom": 71, "magnetic_order": "none"}, "notes_on_the_results": {"notes": ["The plasma frequency is 3.66 eV along a, 3.60 along c and 3.59 along b, with a root mean square of 3.62. On their own k-mesh, these sums have 0.85 states per eV and atom at the Fermi level.", "The resistivity times λ is 12.1 × 10⁻¹⁶ Ω m² along b, 13.8 along a and 14.1 along c, with a harmonic mean of 13.3.", "The remaining notes are on the crystal's structure and ground state.", "Another structure of this formula, one from the Materials Project in space group P6_3/mmc, lies 26 meV per atom below the crystal."]}, "run_times": {"this_property": ["r²SCAN single point with band energies, 3 runs (4 atoms, 600 k-points): from 8 s (bands at 168 k-points) to 11 s (bands at 320 k-points) on 4 vCPUs (AMD EPYC), summing to 30 s.", "BoltzTraP2, band interpolation and Boltzmann transport, 2 runs (4 atoms, 6 bands): 4 s (168 irreducible k-points) and 4 s (440 irreducible k-points) on 4 vCPUs (Intel Xeon).", "Together these used 2.5 vCPU-minutes."]}}